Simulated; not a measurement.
{"formula": "CaPtTeO6", "space_group": "P312", "property": "Seebeck coefficient against doping and temperature", "of": {"carriers": "holes"}, "method": {"name": "Boltzmann equation at a constant relaxation time, on HSE06's bands with spin–orbit coupling, as our own script fitted them to its levels and r²SCAN's", "program": "The DFT code and BoltzTraP2 26.3.1", "known_error": "In our only tests with gaps over 1 eV in r²SCAN, on three oxides and TiCoSb, whose gaps reach 2.2 eV, it fell short of all 14 measured coefficients, typically by a third."}, "notes": ["BoltzTraP2 interpolated the bands from 73 k-points that symmetry leaves distinct, and misses further points near the edges by about 2 meV.", "Each mass is that of one parabolic band with as many holes and the same conductivity or Seebeck coefficient.", "The values without an axis are for grains of all orientations side by side.", "While one sign of carrier conducts, the coefficient depends on how the relaxation time changes with energy, and not on its length. The second set of values has scattering in proportion to the density of states, which in doped crystals missed measurements by more, nearly always falling short, and sometimes had the wrong sign.", "Doping only moves the Fermi level in the static crystal's bands, which is crude at 10²¹ per cm³. Phonon drag and polarons are left out, and whether the crystal can be so doped or so heated isn't calculated.", "The remaining notes are on the crystal's structure and ground state.", "In our tests on compounds of Rh, Ir, Pd, Pt or Au with oxygen or a halogen, the gap in r²SCAN was typically 30 to 50% narrower than HSE06's, which may itself be too wide."], "caution": "Some of these results are doubtful; see the notes after them.", "values": {"net_doping_per_cm3": [1e+18, 1e+19, 1e+20, 1e+21], "seebeck_coefficient_microvolt_per_K": {"300 K": [780, 581, 384, 192], "600 K": [836, 637, 439, 240], "900 K": [856, 658, 459, 259]}, "seebeck_coefficient_with_scattering_by_density_of_states_microvolt_per_K": {"300 K": [725, 526, 330, 150], "600 K": [837, 639, 442, 252], "900 K": [879, 681, 483, 287]}, "seebeck_coefficient_by_axis_microvolt_per_K": {"a": {"300 K": [788, 590, 392, 202], "600 K": [846, 648, 449, 250], "900 K": [864, 666, 467, 267]}, "c": {"300 K": [755, 557, 359, 161], "600 K": [792, 593, 395, 192], "900 K": [814, 615, 416, 215]}}, "conductivity_over_relaxation_time_1e18_per_ohm_m_s": {"300 K": [0.0039, 0.039, 0.39, 3.7], "600 K": [0.0029, 0.029, 0.29, 2.8], "900 K": [0.0024, 0.024, 0.24, 2.3]}, "conductivity_over_relaxation_time_by_axis_1e18_per_ohm_m_s": {"a": {"300 K": [0.0043, 0.043, 0.43, 4.2], "600 K": [0.0035, 0.035, 0.35, 3.4], "900 K": [0.003, 0.03, 0.3, 3.0]}, "c": {"300 K": [0.003, 0.03, 0.29, 2.6], "600 K": [0.0017, 0.017, 0.17, 1.5], "900 K": [0.0011, 0.011, 0.11, 1.0]}}, "fermi_level_below_the_valence_band_top_eV": {"300 K": [-0.17, -0.11, -0.05, 0.02], "600 K": [-0.4, -0.28, -0.16, -0.04], "900 K": [-0.64, -0.46, -0.28, -0.1]}, "conductivity_mass_in_electron_masses": {"300 K": [7.3, 7.3, 7.3, 7.7], "600 K": [9.6, 9.6, 9.7, 10], "900 K": [12, 12, 12, 12]}, "seebeck_mass_in_electron_masses": {"300 K": [9.2, 9.2, 9.2, 9.0], "600 K": [7.1, 7.1, 7.0, 6.7], "900 K": [5.5, 5.5, 5.5, 5.3]}, "highest_power_factor_over_relaxation_time_1e10_W_per_m_K2_s": {"300 K": 14, "600 K": 16, "900 K": 16}, "doping_at_that_power_factor_per_cm3": {"300 K": 1e+21, "600 K": 1e+21, "900 K": 1e+21}, "seebeck_coefficient_at_that_power_factor_microvolt_per_K": {"300 K": 192, "600 K": 240, "900 K": 259}, "gap_of_these_bands_eV": 4.0}, "structure": {"cell": {"a": 5.204, "c": 5.017}, "sites": [["Ca", "1a", 0, 0, 0], ["Pt", "1d", "1/3", "2/3", 0.5], ["Te", "1f", "2/3", "1/3", 0.5], ["O", "6l", 0.3677, 0.0099, 0.7133]], "relaxed_in": "r²SCAN", "starting_structure": "a calculated one, made by putting other elements into a structure from the Materials Project or the Crystallography Open Database and relaxing it with the learned potential PET-OMat"}, "ground_state": {"method": "r²SCAN", "program": "dft", "energy_above_hull_meV_per_atom": 0, "magnetic_order": "none"}, "notes_on_the_results": {"notes": ["The holes are so heavy that they may hop rather than move in bands, which the calculation assumes.", "The bands are r²SCAN's, corrected by a fit to HSE06's own levels at 43 k-points. Near the edges the fit misses a point that is left out of it by about 7 meV, on average.", "The bands have a gap of 4.00 eV, against a gap of 2.68 eV in r²SCAN with spin–orbit coupling.", "Within 0.3 eV of their top, the valence bands have maxima at a point near k = (0.33, 0.33, 0.15) (2 valleys, in one spin–orbit branch), at M (3 valleys, in one spin–orbit branch, 0.03 eV lower) and at a point near k = (0.33, 0.33, 0.35) (2 valleys, in one spin–orbit branch, 0.04 eV lower). Here k is in the reciprocal axes of the conventional cell. Valleys with a barrier of under 15 meV between them count as one. Where the coupling parts the spins, a valley that is named for a point may lie beside it.", "The highest power factor is sought among the dopings of 10¹⁷ to 10²¹ per cm³ that give the coefficient the carriers' own sign, and leave the Fermi level within 0.5 eV of the gap. At 300, 600 and 900 K it is still rising at one of those limits."]}, "run_times": {"this_property": ["r²SCAN+SOC single point with band energies, 2 runs (9 atoms, 96 k-points): 15 s (bands at 52 k-points) and 19 s (bands at 58 k-points) on 16 vCPUs (Intel Xeon).", "r²SCAN+SOC single point with band energies, 2 runs (9 atoms, 96 k-points): 25 s (bands at 7 k-points) and 27 s (bands at 13 k-points) on 4 vCPUs (Intel Xeon).", "Gaussian-process model of a hybrid's correction to the bands, 3 runs: 1 s each on 4 vCPUs (AMD EPYC), summing to 3 s.", "HSE06+SOC single point with band energies, 2 runs (9 atoms, 4×4×4 k-mesh, light settings): 2.0 min (bands at 12 k-points) and 2.2 min (bands at 18 k-points) on 16 vCPUs (Intel Xeon).", "BoltzTraP2, band interpolation and Boltzmann transport (9 atoms, 12 bands, 73 irreducible k-points): 7 s on 4 vCPUs (AMD EPYC).", "BoltzTraP2, band interpolation and search for valleys (9 atoms, 12 bands, 73 irreducible k-points): 3 s on 4 vCPUs (AMD EPYC).", "Together these used 80 vCPU-minutes."]}}